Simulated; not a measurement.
{"series": "Ions by the loss of F from TeFₙ, in the gas", "what_changes": "the number of F ligands, n", "about": "These values are gathered from the members' own records, and the series may have further members that aren't given here. A pair of members is compared in the methods that have both. The methods disagree on it if two put it in opposite orders, each by more than any stated margin, and it's otherwise too close to tell if one is within that margin. Signs are counted likewise. A percentage is null where the mean size is within the margin. Agreement between methods doesn't show that they're right.", "quantities": [{"quantity": "the threshold at 0 K of dissociative attachment, with the electron on what is lost, in eV", "methods_and_checks": ["A threshold is the least energy that an electron has to bring for the parts at rest, with no barrier or resonance calculated, and a negative one means that the step gives out energy. Single points in PySCF, in a triple-zeta basis with diffuse functions (quadruple zeta for CCSD(T)), on ωB97X-D3(BJ) structures, with a shared spin–orbit shift and, unless the value is vertical, zero-point energy. A member may never have been made. Each ion has the lowest form that any start reached. Other isomers weren't searched for, and may lie lower. Thresholds of attachment aren't checked against measurements."], "members": [{"member": "e⁻ + TeF → Te + F⁻", "ωB97M-V": 0.17, "PBE0-D3(BJ)": 0.21, "r²SCAN-D4": 0.24, "B2GP-PLYP-D3(BJ)": 0.08, "CCSD(T)": 0.13}, {"member": "e⁻ + TeF2 → TeF + F⁻", "ωB97M-V": 0.28, "PBE0-D3(BJ)": 0.32, "r²SCAN-D4": 0.37, "B2GP-PLYP-D3(BJ)": 0.23, "CCSD(T)": 0.36}, {"member": "e⁻ + TeF3 → TeF2 + F⁻", "ωB97M-V": -0.12, "PBE0-D3(BJ)": 0.04, "r²SCAN-D4": 0.24, "B2GP-PLYP-D3(BJ)": -0.12, "CCSD(T)": -0.11}, {"member": "e⁻ + TeF4 → TeF3 + F⁻", "ωB97M-V": 0.99, "PBE0-D3(BJ)": 1.0, "r²SCAN-D4": 1.09, "B2GP-PLYP-D3(BJ)": 0.95, "CCSD(T)": 1.18}, {"member": "e⁻ + TeF5 → TeF4 + F⁻", "ωB97M-V": -1.67, "PBE0-D3(BJ)": -1.51, "r²SCAN-D4": -1.32, "B2GP-PLYP-D3(BJ)": -1.73, "CCSD(T)": -1.62}, {"member": "e⁻ + TeF6 → TeF5 + F⁻", "note": "ωB97M-V is 0.38 eV from CCSD(T) for this value, so the main value is unsure.", "ωB97M-V": 0.83, "PBE0-D3(BJ)": 0.8, "r²SCAN-D4": 0.87, "B2GP-PLYP-D3(BJ)": 0.86, "CCSD(T)": 1.22}], "agreement": {"margin": 0.05, "all methods": {"on_each_member's_sign": {"agree": 5, "disagree": 1}, "on_each_pair's_order": {"agree": 13, "disagree": 0, "too_close_to_tell": 2}}, "PBE0-D3(BJ) against ωB97M-V": {"on_each_member's_sign": {"agree": 5, "disagree": 0, "too_close_to_tell": 1}, "on_each_pair's_order": {"agree": 15, "disagree": 0}, "mean_difference": 0.0633, "mean_absolute_difference_as_percent_of_the_mean_size": 10.8, "mean_absolute_difference_in_changes_between_members_as_percent_of_their_mean_size": 8.6}, "r²SCAN-D4 against ωB97M-V": {"on_each_member's_sign": {"agree": 5, "disagree": 1}, "on_each_pair's_order": {"agree": 14, "disagree": 0, "too_close_to_tell": 1}, "mean_difference": 0.168, "mean_absolute_difference_as_percent_of_the_mean_size": 24.9, "mean_absolute_difference_in_changes_between_members_as_percent_of_their_mean_size": 15.1}, "B2GP-PLYP-D3(BJ) against ωB97M-V": {"on_each_member's_sign": {"agree": 6, "disagree": 0}, "on_each_pair's_order": {"agree": 15, "disagree": 0}, "mean_difference": -0.035, "mean_absolute_difference_as_percent_of_the_mean_size": 6.7, "mean_absolute_difference_in_changes_between_members_as_percent_of_their_mean_size": 4.9}, "CCSD(T) against ωB97M-V": {"on_each_member's_sign": {"agree": 6, "disagree": 0}, "on_each_pair's_order": {"agree": 14, "disagree": 0, "too_close_to_tell": 1}, "mean_difference": 0.113, "mean_absolute_difference_as_percent_of_the_mean_size": 18.7, "mean_absolute_difference_in_changes_between_members_as_percent_of_their_mean_size": 16.7}}}, {"quantity": "the threshold at 0 K of dissociative ionisation, in eV", "methods_and_checks": ["A threshold is the least energy that an electron has to bring for the parts at rest, with no barrier or resonance calculated, and a negative one means that the step gives out energy. Single points in PySCF, in a triple-zeta basis with diffuse functions (quadruple zeta for CCSD(T)), on ωB97X-D3(BJ) structures, with a shared spin–orbit shift and, unless the value is vertical, zero-point energy. A member may never have been made. Each ion has the lowest form that any start reached. Other isomers weren't searched for, and may lie lower. The check that follows covers only the members that are marked as within it. On 16 measured thresholds of dissociative ionisation (of halomethanes, three hydrides and three carbonyls), ωB97M-V is off by a mean of 0.25 eV (2.1%), which passes the limit of 3% that was set beforehand, as do its trends."], "members": [{"member": "e⁻ + TeF → Te⁺ + F + 2 e⁻", "ωB97M-V": 12.49, "PBE0-D3(BJ)": 12.42, "r²SCAN-D4": 12.55, "B2GP-PLYP-D3(BJ)": 12.32, "CCSD(T)": 12.33}, {"member": "e⁻ + TeF2 → TeF⁺ + F + 2 e⁻", "ωB97M-V": 12.8, "PBE0-D3(BJ)": 12.7, "r²SCAN-D4": 12.76, "B2GP-PLYP-D3(BJ)": 12.69, "CCSD(T)": 12.82}, {"member": "e⁻ + TeF3 → TeF2⁺ + F + 2 e⁻", "ωB97M-V": 12.46, "PBE0-D3(BJ)": 12.45, "r²SCAN-D4": 12.6, "B2GP-PLYP-D3(BJ)": 12.42, "CCSD(T)": 12.46}, {"member": "e⁻ + TeF4 → TeF3⁺ + F + 2 e⁻", "ωB97M-V": 12.82, "PBE0-D3(BJ)": 12.75, "r²SCAN-D4": 12.89, "B2GP-PLYP-D3(BJ)": 12.77, "CCSD(T)": 12.83}, {"member": "e⁻ + TeF5 → TeF4⁺ + F + 2 e⁻", "ωB97M-V": 13.86, "PBE0-D3(BJ)": 13.76, "r²SCAN-D4": 13.91, "B2GP-PLYP-D3(BJ)": 13.88, "CCSD(T)": 13.94}, {"member": "e⁻ + TeF6 → TeF5⁺ + F + 2 e⁻", "ωB97M-V": 14.92, "PBE0-D3(BJ)": 14.8, "r²SCAN-D4": 14.94, "B2GP-PLYP-D3(BJ)": 14.92, "CCSD(T)": 14.99}], "agreement": {"margin": 0.05, "all methods": {"on_each_member's_sign": {"agree": 6, "disagree": 0}, "on_each_pair's_order": {"agree": 13, "disagree": 0, "too_close_to_tell": 2}}, "PBE0-D3(BJ) against ωB97M-V": {"on_each_member's_sign": {"agree": 6, "disagree": 0}, "on_each_pair's_order": {"agree": 13, "disagree": 0, "too_close_to_tell": 2}, "mean_difference": -0.0783, "mean_absolute_difference_as_percent_of_the_mean_size": 0.6, "mean_absolute_difference_in_changes_between_members_as_percent_of_their_mean_size": 4.1}, "r²SCAN-D4 against ωB97M-V": {"on_each_member's_sign": {"agree": 6, "disagree": 0}, "on_each_pair's_order": {"agree": 13, "disagree": 0, "too_close_to_tell": 2}, "mean_difference": 0.05, "mean_absolute_difference_as_percent_of_the_mean_size": 0.5, "mean_absolute_difference_in_changes_between_members_as_percent_of_their_mean_size": 6.5}, "B2GP-PLYP-D3(BJ) against ωB97M-V": {"on_each_member's_sign": {"agree": 6, "disagree": 0}, "on_each_pair's_order": {"agree": 13, "disagree": 0, "too_close_to_tell": 2}, "mean_difference": -0.0583, "mean_absolute_difference_as_percent_of_the_mean_size": 0.5, "mean_absolute_difference_in_changes_between_members_as_percent_of_their_mean_size": 7.9}, "CCSD(T) against ωB97M-V": {"on_each_member's_sign": {"agree": 6, "disagree": 0}, "on_each_pair's_order": {"agree": 13, "disagree": 0, "too_close_to_tell": 2}, "mean_difference": 0.00333, "mean_absolute_difference_as_percent_of_the_mean_size": 0.4, "mean_absolute_difference_in_changes_between_members_as_percent_of_their_mean_size": 8.6}}}, {"quantity": "the threshold at 0 K of dissociative attachment, with the electron on what remains, in eV", "methods_and_checks": ["A threshold is the least energy that an electron has to bring for the parts at rest, with no barrier or resonance calculated, and a negative one means that the step gives out energy. Single points in PySCF, in a triple-zeta basis with diffuse functions (quadruple zeta for CCSD(T)), on ωB97X-D3(BJ) structures, with a shared spin–orbit shift and, unless the value is vertical, zero-point energy. A member may never have been made. Each ion has the lowest form that any start reached. Other isomers weren't searched for, and may lie lower. Thresholds of attachment aren't checked against measurements."], "members": [{"member": "e⁻ + TeF → Te⁻ + F", "ωB97M-V": 1.6, "PBE0-D3(BJ)": 1.52, "r²SCAN-D4": 1.59, "B2GP-PLYP-D3(BJ)": 1.6, "CCSD(T)": 1.61}, {"member": "e⁻ + TeF2 → TeF⁻ + F", "ωB97M-V": 1.5, "PBE0-D3(BJ)": 1.45, "r²SCAN-D4": 1.58, "B2GP-PLYP-D3(BJ)": 1.51, "CCSD(T)": 1.57}, {"member": "e⁻ + TeF3 → TeF2⁻ + F", "ωB97M-V": 0.95, "PBE0-D3(BJ)": 0.95, "r²SCAN-D4": 1.16, "B2GP-PLYP-D3(BJ)": 0.95, "CCSD(T)": 1.06}, {"member": "e⁻ + TeF4 → TeF3⁻ + F", "ωB97M-V": 1.3, "PBE0-D3(BJ)": 1.3, "r²SCAN-D4": 1.56, "B2GP-PLYP-D3(BJ)": 1.32, "CCSD(T)": 1.51}, {"member": "e⁻ + TeF5 → TeF4⁻ + F", "ωB97M-V": -0.41, "PBE0-D3(BJ)": -0.44, "r²SCAN-D4": -0.16, "B2GP-PLYP-D3(BJ)": -0.47, "CCSD(T)": -0.13}, {"member": "e⁻ + TeF6 → TeF5⁻ + F", "note": "ωB97M-V is 0.46 eV from CCSD(T) for this value, so the main value is unsure.", "ωB97M-V": -1.11, "PBE0-D3(BJ)": -1.12, "r²SCAN-D4": -0.87, "B2GP-PLYP-D3(BJ)": -1.07, "CCSD(T)": -0.64}], "agreement": {"margin": 0.05, "all methods": {"on_each_member's_sign": {"agree": 6, "disagree": 0}, "on_each_pair's_order": {"agree": 12, "disagree": 0, "too_close_to_tell": 3}}, "PBE0-D3(BJ) against ωB97M-V": {"on_each_member's_sign": {"agree": 6, "disagree": 0}, "on_each_pair's_order": {"agree": 15, "disagree": 0}, "mean_difference": -0.0283, "mean_absolute_difference_as_percent_of_the_mean_size": 2.5, "mean_absolute_difference_in_changes_between_members_as_percent_of_their_mean_size": 2.9}, "r²SCAN-D4 against ωB97M-V": {"on_each_member's_sign": {"agree": 6, "disagree": 0}, "on_each_pair's_order": {"agree": 12, "disagree": 0, "too_close_to_tell": 3}, "mean_difference": 0.172, "mean_absolute_difference_as_percent_of_the_mean_size": 15.3, "mean_absolute_difference_in_changes_between_members_as_percent_of_their_mean_size": 9.6}, "B2GP-PLYP-D3(BJ) against ωB97M-V": {"on_each_member's_sign": {"agree": 6, "disagree": 0}, "on_each_pair's_order": {"agree": 15, "disagree": 0}, "mean_difference": 0.00167, "mean_absolute_difference_as_percent_of_the_mean_size": 1.9, "mean_absolute_difference_in_changes_between_members_as_percent_of_their_mean_size": 2.9}, "CCSD(T) against ωB97M-V": {"on_each_member's_sign": {"agree": 6, "disagree": 0}, "on_each_pair's_order": {"agree": 14, "disagree": 0, "too_close_to_tell": 1}, "mean_difference": 0.192, "mean_absolute_difference_as_percent_of_the_mean_size": 16.7, "mean_absolute_difference_in_changes_between_members_as_percent_of_their_mean_size": 15.4}}}]}